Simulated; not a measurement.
{"formula": "SnClF", "space_group": "Pnma", "property": "refractive index and optical absorption", "method": {"name": "r²SCAN+rVV10 by independent particles, moved to HSE06's gap, without excitons, local fields, phonons or spin–orbit coupling", "program": "dft", "known_error": "In our tests on 54 crystals with direct gaps over 1.2 eV, it missed the refractive index measured below the gap by 3% on average, while Abbe numbers were about a quarter too high, and absorption near the edge was often only half the measured."}, "notes": ["Local fields would lower the index and the absorption most for light polarised perpendicular to its chains.", "The onsets rest on HSE06's gap, which is too narrow in such halides, and leave out excitons, which lower a real edge and so take back part of that error. In our tests on five, that gap lay from 1.5 eV under the measured edge of absorption to 0.3 above it.", "Coordinates of k are in the reciprocal axes of the conventional cell.", "The remaining notes are on the crystal's structure and ground state.", "The gap of a halide in r²SCAN+rVV10 is typically 25 to 35% too narrow, by our tests."], "caution": "The crystal's structure or ground state is in some doubt; see the notes after the results.", "values": {"refractive_index_at_long_wavelengths": 2.0, "electronic_permittivity": 3.99, "refractive_index_at_589_nm": 2.06, "refractive_index_at_589_nm_by_polarisation": {"along a": 2.05, "along b": 2.01, "along c": 2.13}, "birefringence_at_long_wavelengths": 0.103, "birefringence_at_589_nm": 0.119, "abbe_number": 21, "onset_of_direct_absorption_at_1_per_μm_eV": 4.57, "onset_above_band_gap_eV": 0.33, "onset_of_direct_absorption_at_10_per_μm_eV": 4.73, "direct_absorption_at_589_nm_per_μm": 0, "efficiency_of_an_ideal_solar_cell_0.5_μm_thick_by_direct_absorption_percent": 0.0}, "structure": {"cell": {"a": 6.039, "b": 4.32, "c": 10.141}, "sites": [["Sn", "4c", 0.2117, 0.25, 0.0893], ["Cl", "4c", 0.3958, 0.25, 0.865], ["F", "4c", 0.3956, 0.25, 0.5224]], "relaxed_in": "r²SCAN+rVV10", "starting_structure": "a measured one from the Crystallography Open Database"}, "ground_state": {"method": "r²SCAN+rVV10", "program": "dft", "energy_above_hull_meV_per_atom": 0, "magnetic_order": "none"}, "notes_on_the_results": {"notes": ["Every transition is moved up by 0.64 eV, which makes the least direct gap 4.27 eV, as in HSE06. The band gap in HSE06 is 4.24 eV, and without phonons nothing is absorbed between the two.", "The transition across r²SCAN+rVV10's least direct gap, at a point near k = (0, 0.34, 0), is weak: its Kane energy 2|p|²/m is 0.07 eV, as a mean over polarisations (0.00 along a, 0.00 along b and 0.21 along c). The first transition at that point whose mean Kane energy is 1 eV or more lies 0.34 eV higher.", "The polarisations' onsets lie close together: their spread, from where one reaches 1 per μm to where all do, is 0.04 eV.", "Up to 11 eV, the mean ε₂, smoothed, has peaks of 6.0 at 5.8 eV, 5.9 at 6.7 eV and 6.2 at 7.5 eV.", "The remaining notes are on the crystal's structure and ground state.", "Learned potentials relaxed some other structures of this formula and put them higher, and DFT didn't calculate them, so one may still be lower."]}, "run_times": {"this_property": ["HSE06 single point with band energies (12 atoms, 30 k-points, bands at 9 k-points): 17 s on 16 vCPUs (AMD EPYC).", "r²SCAN+rVV10 single point with independent-particle optics, 2 runs (12 atoms, 60 k-points): 19 s (1 k-point for the optics, 26 empty bands) and 2.8 min (50 empty bands) on 4 vCPUs (AMD EPYC).", "Together these used 17 vCPU-minutes."]}}